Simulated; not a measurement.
{"formula": "Y7Ni2Se2", "space_group": "Imm2", "property": "orbital make-up of the electronic states", "method": {"name": "r²SCAN, with Löwdin's projections of the states", "program": "our DFT code", "known_error": "In our tests on 61 crystals, our DFT code and VASP agreed within 0.05 eV on a centre and 1 point on a share nine times in ten, but another choice of orbitals often changes a share by 10 to 60% of itself, and typically moves a centre by 0.1 eV, or by 0.3 for an early metal's d and 0.7 for a metal's p."}, "notes": ["Our DFT code projects the states on free atoms' orbitals, made orthogonal by Löwdin's method, and our own script averages over energy, so counts and shares are approximate.", "A shell's centre is the mean energy of the middle 80% of its filled states, over all its element's atoms, and its marks are the means around their 10% and 90% points. Its count includes its share of the bonds, so a formally empty shell has one too.", "Energies are from the Fermi level, and states are counted down to −12 eV, or −17 for Y 4d and Se 4p. A shell may have gaps between its marks, so its centre is a mean and needn't be a level. Weight in a distant band can pull a mark far out, and the centre too.", "Densities of states are of both spins, and are converged to about 5%, except beside narrow peaks and in dips. Those at the Fermi level are averaged over about 0.1 eV, so beside a steep edge they take in its tail.", "The rest of the states lies in shells that aren't named, such as most elements' outer s, or in no orbital, as between the atoms. Most metals' empty p shells aren't projected on, so their neighbours' counts and shares take in part of that weight.", "The d shell of Y is wide enough to take in part of the neighbours' states, so its weight in the filled states and at the Fermi level can be too high.", "These states are calculated without spin–orbit coupling, which would split Se 4p."], "caution": "The crystal's structure or ground state is in some doubt; see the notes after the results.", "values": {"filled_shells": {"Y 4d": {"electrons_per_atom": 2.1, "centre_eV": -1.72, "lower_mark_eV": -4.9, "upper_mark_eV": -0.3}, "Ni 3d": {"electrons_per_atom": 8.8, "centre_eV": -2.02, "lower_mark_eV": -2.3, "upper_mark_eV": -1.5}, "Se 4p": {"electrons_per_atom": 4.7, "centre_eV": -4.62, "lower_mark_eV": -5.5, "upper_mark_eV": -2.9}}, "states_at_the_fermi_level_per_eV_per_atom": 0.65, "mean_states_per_eV_per_atom_in_ranges_from_the_fermi_level": {"−1.5 to 0 eV": 0.71, "−0.3 to 0 eV": 0.69, "0 to 0.3 eV": 0.7, "0 to 1.5 eV": 0.89}, "shares_at_the_fermi_level_percent": {"Y 4d": 75, "Ni 3d": 8, "Se 4p": 1, "the rest": 15}, "states_at_the_fermi_level_per_eV_per_atom_of_its_element": {"Y 4d": 0.77, "Ni 3d": 0.29, "Se 4p": 0.049}}, "structure": {"cell": {"a": 3.803, "b": 15.174, "c": 9.437}, "sites": [["Y", "2a", 0, 0, 0], ["Y", "4d", 0, 0.1231, 0.4051], ["Y", "4d", 0, 0.313, 0.6065], ["Y", "4d", 0, 0.3622, 0.2558], ["Ni", "4d", 0, 0.2412, 0.9117], ["Se", "2a", 0, 0, 0.6533], ["Se", "2b", 0, 0.5, 0.7508]], "relaxed_in": "r²SCAN", "starting_structure": "a calculated one from the Open Quantum Materials Database"}, "ground_state": {"method": "r²SCAN", "program": "our DFT code", "energy_above_hull_meV_per_atom": 29, "magnetic_order": "ferromagnetic", "kind_of_order_is_decided_in_this_method": false}, "notes_on_the_results": {"notes": ["Within 1.5 eV of the Fermi level the density of states, per eV and atom and averaged over about 0.1 eV, is highest (1.14) at +1.20 eV. Within 1.5 eV of the Fermi level it is lowest (0.41) at the lower end of that range.", "The remaining notes are on the crystal's structure and ground state.", "The magnetic order is undecided, since the lowest states are too close to rank with confidence. DFT often gives a metal weak moments that the real one lacks, so this one's may not be real."]}, "run_times": {"this_property": ["Our DFT code, r²SCAN single point with density of states (11 atoms, 10×10×10 k-mesh, 19×19×19 k-mesh for the density of states, spin-polarised): 10 min on 32 vCPUs (AMD EPYC).", "Our DFT code, r²SCAN single point with density of states, 3 runs (11 atoms, 19×19×19 k-mesh for the density of states, spin-polarised): from 14 min (10×10×10 k-mesh) to 26 min (15×15×15 k-mesh) on 16 vCPUs (AMD EPYC), summing to 56 min.", "Together these used 20 vCPU-hours."]}}